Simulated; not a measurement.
{"formula": "MgInMoO4", "space_group": "Imma", "property": "infrared spectrum", "method": {"name": "r²SCAN+U (U = 2.7 eV on Mo), from the harmonic vibrations at Γ and the Born charges, with those charges from Berry phases, and with the electronic permittivity in HSE06", "program": "dft", "known_error": "In our tests of r²SCAN on 200 measured infrared and Raman lines of 41 crystals, half of the frequencies were within 1.6% and nine in ten within 7%, soft ones worst, but no intensity was compared with a measurement; none of those tests was on a magnet."}, "notes": ["In our tests HSE06's electronic permittivity was 5% below the measured one in MnO, and 7 to 25% below PBEsol+U's in four oxides.", "By symmetry, the optical modes are 5Ag + 2B1g + 4B2g + 4B3g, seen in Raman spectra alone; 8B1u + 6B2u + 6B3u, seen in infrared spectra alone; and 4Au, seen in neither.", "Only a few kinds of bond are examined in naming a mode's motion, so it may also stretch others.", "The magnetic order has less symmetry than the atoms, and the modes are averaged over its domains, so any splitting that it causes is left out.", "The lines are at their harmonic, transverse frequencies. Stability away from Γ wasn't calculated. Intensities are areas, averaged over directions and for a mole of the formula as it's written. A relative one has the largest as 100, and is null where symmetry forbids the line. Brackets give the direction of the field that is absorbed. Only the main shares of the kinetic energy are given.", "The remaining notes are on the crystal's structure and ground state.", "The gap in r²SCAN+U may be too narrow, but a U on Mo or W can also open a gap in a crystal that is really a metal.", "r²SCAN+U can choose the wrong magnetic order, or give one to a crystal that really has none."], "caution": "Some of these results are doubtful; see the notes after them.", "structure": {"cell": {"a": 6.344, "b": 6.128, "c": 8.976}, "sites": [["Mg", "4e", 0, 0.25, 0.6245], ["In", "4c", 0.25, 0.25, 0.25], ["Mo", "4a", 0, 0, 0], ["O", "8h", 0, 0.0089, 0.2393], ["O", "8i", 0.2397, 0.25, 0.0063]], "relaxed_in": "r²SCAN+U (U = 2.7 eV on Mo)", "starting_structure": "a calculated one from the Alexandria database"}, "values": {"infrared_active_lines": 20, "strongest_line_cm-1": 396, "its_intensity_km_per_mol": 934, "total_intensity_km_per_mol": 4229, "highest_polar_longitudinal_frequency_cm-1": 654, "lines": [{"frequency_cm-1": 103, "symmetry": "B3u (∥ a)", "relative_intensity": 0, "raman_active": false, "kinetic_energy": "In 74%, Mo 18%"}, {"frequency_cm-1": 111, "symmetry": "Au", "relative_intensity": null, "raman_active": false, "kinetic_energy": "In 76%, Mo 16%"}, {"frequency_cm-1": 127, "symmetry": "B2u (∥ b)", "relative_intensity": 1, "raman_active": false, "kinetic_energy": "Mo 58%, In 29%"}, {"frequency_cm-1": 145, "symmetry": "B1u (∥ c)", "relative_intensity": 0, "raman_active": false, "kinetic_energy": "Mo 62%, In 16%"}, {"frequency_cm-1": 178, "symmetry": "B3u (∥ a)", "relative_intensity": 0, "raman_active": false, "kinetic_energy": "In 60%, Mg 16%"}, {"frequency_cm-1": 189, "symmetry": "B1u (∥ c)", "relative_intensity": 2, "raman_active": false, "kinetic_energy": "In 67%, Mo 28%"}, {"frequency_cm-1": 196, "symmetry": "B2u (∥ b)", "relative_intensity": 3, "raman_active": false, "kinetic_energy": "Mo 58%, O 20%, Mg 16%"}, {"frequency_cm-1": 212, "symmetry": "Au", "relative_intensity": null, "raman_active": false, "kinetic_energy": "Mo 75%, In 19%"}, {"frequency_cm-1": 278, "symmetry": "B2g", "relative_intensity": null, "raman_active": true, "kinetic_energy": "Mg 74%, O 26%"}, {"frequency_cm-1": 280, "symmetry": "B1u (∥ c)", "relative_intensity": 5, "raman_active": false, "kinetic_energy": "In 54%, Mo 26%"}, {"frequency_cm-1": 285, "symmetry": "B3g", "relative_intensity": null, "raman_active": true, "kinetic_energy": "Mg 70%, O 30%"}, {"frequency_cm-1": 291, "symmetry": "Ag", "relative_intensity": null, "raman_active": true, "kinetic_energy": "Mg 71%, O 29%"}, {"frequency_cm-1": 323, "symmetry": "B1g", "relative_intensity": null, "raman_active": true, "kinetic_energy": "O 100%"}, {"frequency_cm-1": 334, "symmetry": "B3u (∥ a)", "relative_intensity": 17, "raman_active": false, "kinetic_energy": "Mg 69%, Mo 16%"}, {"frequency_cm-1": 334, "symmetry": "B2u (∥ b)", "relative_intensity": 0, "raman_active": false, "kinetic_energy": "Mg 58%, In 22%"}, {"frequency_cm-1": 339, "symmetry": "B1u (∥ c)", "relative_intensity": 7, "raman_active": false, "kinetic_energy": "Mg 64%, In 19%"}, {"frequency_cm-1": 343, "symmetry": "B2g", "relative_intensity": null, "raman_active": true, "kinetic_energy": "O 91%"}, {"frequency_cm-1": 373, "symmetry": "Ag", "relative_intensity": null, "raman_active": true, "kinetic_energy": "O 90%"}, {"frequency_cm-1": 386, "symmetry": "Au", "relative_intensity": null, "raman_active": false, "kinetic_energy": "O 90%"}, {"frequency_cm-1": 388, "symmetry": "B3g", "relative_intensity": null, "raman_active": true, "kinetic_energy": "O 94%"}, {"frequency_cm-1": 396, "symmetry": "B2u (∥ b)", "relative_intensity": 100, "raman_active": false, "kinetic_energy": "O 65%, Mo 26%"}, {"frequency_cm-1": 401, "symmetry": "B3u (∥ a)", "relative_intensity": 60, "raman_active": false, "kinetic_energy": "O 87%"}, {"frequency_cm-1": 405, "symmetry": "B2u (∥ b)", "relative_intensity": 12, "raman_active": false, "kinetic_energy": "O 84%"}, {"frequency_cm-1": 408, "symmetry": "B1g", "relative_intensity": null, "raman_active": true, "kinetic_energy": "O 100%"}, {"frequency_cm-1": 410, "symmetry": "B1u (∥ c)", "relative_intensity": 98, "raman_active": false, "kinetic_energy": "O 72%, Mo 24%"}, {"frequency_cm-1": 423, "symmetry": "B3u (∥ a)", "relative_intensity": 22, "raman_active": false, "kinetic_energy": "O 85%"}, {"frequency_cm-1": 456, "symmetry": "B1u (∥ c)", "relative_intensity": 3, "raman_active": false, "kinetic_energy": "O 95%"}, {"frequency_cm-1": 463, "symmetry": "Au", "relative_intensity": null, "raman_active": false, "kinetic_energy": "O 96%"}, {"frequency_cm-1": 479, "symmetry": "B3g", "relative_intensity": null, "raman_active": true, "kinetic_energy": "O 79%, Mg 21%", "motion": "stretches Mg–O"}, {"frequency_cm-1": 487, "symmetry": "B2g", "relative_intensity": null, "raman_active": true, "kinetic_energy": "O 86%", "motion": "stretches Mg–O"}, {"frequency_cm-1": 488, "symmetry": "Ag", "relative_intensity": null, "raman_active": true, "kinetic_energy": "O 84%, Mg 16%", "motion": "stretches Mg–O"}, {"frequency_cm-1": 521, "symmetry": "B2u (∥ b)", "relative_intensity": 37, "raman_active": false, "kinetic_energy": "O 83%", "motion": "stretches Mg–O"}, {"frequency_cm-1": 523, "symmetry": "B1u (∥ c)", "relative_intensity": 28, "raman_active": false, "kinetic_energy": "O 85%", "motion": "stretches Mg–O"}, {"frequency_cm-1": 527, "symmetry": "B2g", "relative_intensity": null, "raman_active": true, "kinetic_energy": "O 97%"}, {"frequency_cm-1": 536, "symmetry": "B3u (∥ a)", "relative_intensity": 46, "raman_active": false, "kinetic_energy": "O 83%", "motion": "stretches Mg–O"}, {"frequency_cm-1": 545, "symmetry": "Ag", "relative_intensity": null, "raman_active": true, "kinetic_energy": "O 97%"}, {"frequency_cm-1": 546, "symmetry": "B3g", "relative_intensity": null, "raman_active": true, "kinetic_energy": "O 97%"}, {"frequency_cm-1": 569, "symmetry": "B1u (∥ c)", "relative_intensity": 10, "raman_active": false, "kinetic_energy": "O 93%", "motion": "stretches Mg–O"}, {"frequency_cm-1": 607, "symmetry": "Ag", "relative_intensity": null, "raman_active": true, "kinetic_energy": "O 99%", "motion": "stretches Mg–O"}]}, "ground_state": {"method": "r²SCAN+U", "program": "dft", "energy_above_hull_meV_per_atom": 28, "magnetic_order": "antiferromagnetic"}, "notes_on_the_results": {"notes": ["The second strongest line, at 410 cm⁻¹, is 98% as strong as the strongest, so a small error could make them change places.", "The Born charges, as means over directions and each element's atoms, are 2.23 for Mg, 3.07 for In, 2.88 for Mo and −2.05 for O. A line's dipole needn't follow from the mean Born charges, since their principal values run from 2.43 to 4.12 for In and from 2.29 to 3.80 for Mo.", "The remaining notes are on the crystal's structure and ground state.", "A U works against bonds between atoms of Mo or W, and favours moments in their place. In this crystal, atoms of Mo or W have moments, and their polyhedra share edges or faces. Not all such neighbours really bond. But if these do, their moments, their couplings and the gap may be false, and a form with shorter bonds may be more stable. An oxide may also seem much more stable than it is: of 36 with such moments, the U lowered the energy above the hull in 28, and by over 100 meV per atom in 11."]}, "run_times": {"this_property": ["r²SCAN+U finite-difference Γ-point phonons with their ground state (28 atoms, 64 k-points, spin-polarised): 13 min on 16 vCPUs (Intel Xeon).", "r²SCAN+U single point with Berry-phase polarisation, 26 runs (28 atoms, 5×5×5 k-mesh, spin-polarised): 14 s to 3.4 min each on 16 vCPUs, summing to 29 min.", "HSE06 single point (28 atoms, 15 k-points, spin-polarised): 24 s on 16 vCPUs (AMD EPYC).", "HSE06 DFPT permittivity and Born charges with their ground state (28 atoms, 15 k-points, further k-points of its own for the field's response, spin-polarised): 12 min on 32 vCPUs (Intel Xeon).", "Together these used 18 vCPU-hours."]}}